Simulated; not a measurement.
{"material": "amorphous Zn₆₈Zr₂₁Ga₁₁ oxide", "family": "amorphous oxide semiconductors", "design": {"base": "Zn", "second": "Ga", "second_percent": 11, "third": "Zr", "third_percent": 21, "fourth": null, "fourth_percent": 0}, "nominal_atomic_percent": {"Ga": 4.86, "O": 55.85, "Zn": 30.02, "Zr": 9.27}, "method": "One cell of this glass, which learned potentials quenched from the melt and DFT then relaxed. One cell's values scatter about the glass's. Springs kept the hot anions from pairing. So fast a quench leaves more disorder than a real glass has, and the composition may really crystallise or unmix. VASP then calculated the cells in r²SCAN+rVV10 at one k-point, without spin. A cell counts as relaxed if no force is over 0.15 eV/Å. A learned potential proposes how the ions follow a strain or a field, and directions in which it slides are pinned. That can leave one cell's modulus a fifth too high. The moduli are Voigt's averages, an upper bound. Neighbours are counted within 1.32 times the cation's usual distance to its three nearest anions, and their means are over the cations. The mean bond length averages each kind of bond's median. The formation energy is from the elements' crystals and molecules, whose runs had their own cutoff and k-meshes, with no correction. The electrons' responses are plain r²SCAN's. ε∞ is from our DFT code, by perturbation theory on a 3×3×3 mesh, with the cells as VASP had relaxed them. The ions' part of κ is VASP's, with Born charges from a finite field at one k-point. The spectrum is VASP's, of independent electrons on a 3×3×3 mesh, with the empty bands raised by HSE06's shift. Tauc's line is fitted where α is 30,000 to 200,000 per cm, and no gap is given where it ends well below the cells' lowest transitions. The index is at 633 nm, from our DFT code's ε∞, with that spectrum's dispersion.", "check_against_measurements": {"summary": "Against measurements on dense films and bulk glasses of oxides and oxynitrides, this method's mean error, and its root-mean-square error in a change, were: density 1% low and 5% (45 cases); Young's modulus 18% low and 21% (29 cases); index 1% high and 3% (34 cases); dielectric constant κ 3% low and 37% (76 cases); Tauc gap 13% low and 23% (31 cases, and 1 with no value). Over amorphous materials of all sorts, they were 1% high and 2% for 50 bond lengths, and 1% high and 13% for 53 coordination numbers. No formation energy or thermal conductivity was compared. Those cases had ε∞ from VASP's finite field at one k-point, so the index and κ with our DFT code's ε∞ haven't been compared with measurements.", "properties": {"density": {"bar": "met", "least_change_taken_as_resolved": "12%"}, "Young's modulus": {"bar": "missed, with an error in a change of 21% (23% among films), against a bar of 11% and 64% for predicting no change", "least_change_taken_as_resolved": "26%"}, "refractive index": {"bar": "missed, with an error in a change of 4.1% among films, against a bar of 3.5% and 19% for predicting no change", "least_change_taken_as_resolved": "7%"}, "dielectric constant κ": {"bar": "missed, with an error in a change of 37% (45% among films), against a bar of 15% and 90% for predicting no change", "least_change_taken_as_resolved": "57%"}, "mean bond length": {"bar": "missed, with an error in a change of 2.7% among films, against a bar of 2% and 22% for predicting no change", "least_change_taken_as_resolved": "4%"}, "mean coordination number": {"bar": "missed, with an error in a change of 13% (15% among films), against a bar of 10% and 69% for predicting no change", "least_change_taken_as_resolved": "17%"}}}, "atoms_in_the_cell": {"Ga": 6, "O": 57, "Zn": 30, "Zr": 9}, "density_g_per_cm3": 5.402, "youngs_modulus_gpa": 104.816, "mean_coordination": 4.711, "mean_bond_length_angstrom": 2.011, "formation_energy_ev_per_atom": -2.153, "static_dielectric_constant": 16.48, "refractive_index": 2.054, "bulk_modulus_gpa": 107.695, "shear_modulus_gpa": 39.175, "electronic_dielectric_constant": 4.062, "hse06_gap_between_levels_at_gamma_ev": 3.357, "failures": [], "structure_from_the_learned_potential": {"cubic_cell_side_angstrom": 10.857, "positions_angstrom": {"Ga": [[2.61, 3.972, 3.042], [5.807, 1.002, 2.658], [3.199, 1.605, 0.764], [2.553, 0.594, 8.441], [6.607, 4.606, 9.59], [2.787, 6.213, 5.668]], "O": [[8.25, 3.577, 9.289], [0.729, 0.855, 8.733], [9.374, 10.49, 1.997], [1.45, 1.18, 1.008], [5.76, 9.455, 6.166], [10.369, 1.31, 5.376], [6.774, 0.76, 0.945], [3.144, 9.04, 0.419], [0.1, 7.455, 2.696], [3.508, 5.888, 10.542], [3.722, 0.922, 9.95], [1.751, 7.706, 5.543], [5.99, 3.089, 10.563], [7.918, 10.332, 10.034], [6.34, 2.819, 2.787], [3.251, 1.991, 7.517], [8.113, 10.153, 5.65], [3.139, 5.53, 3.958], [6.848, 6.027, 10.746], [8.656, 8.072, 0.153], [2.26, 4.774, 6.713], [9.557, 1.466, 10.484], [10.161, 6.123, 7.618], [0.211, 9.511, 10.673], [4.919, 3.891, 5.668], [5.532, 5.668, 2.06], [10.785, 9.265, 7.559], [2.216, 2.59, 4.254], [6.264, 1.158, 8.408], [1.118, 4.363, 2.083], [2.985, 9.739, 7.977], [6.197, 6.62, 4.961], [7.814, 1.999, 4.842], [9.749, 2.139, 2.918], [10.195, 3.373, 7.317], [4.222, 6.714, 6.838], [3.522, 3.292, 1.515], [7.748, 4.453, 6.171], [7.023, 10.466, 3.239], [5.934, 8.563, 0.404], [5.743, 9.086, 8.736], [7.745, 8.058, 2.695], [10.566, 4.663, 4.688], [0.909, 4.011, 9.737], [8.657, 5.143, 2.831], [8.637, 7.421, 5.249], [10.421, 9.721, 4.386], [4.213, 0.455, 1.815], [8.863, 0.832, 7.96], [5.116, 4.398, 8.396], [4.963, 8.426, 3.481], [4.823, 1.072, 4.309], [8.387, 8.811, 8.172], [2.016, 6.978, 8.543], [0.72, 6.536, 0.079], [7.081, 6.196, 8.234], [2.198, 9.98, 3.014]], "Zn": [[4.79, 6.48, 3.598], [2.323, 7.58, 10.374], [10.434, 1.283, 1.357], [3.135, 3.109, 5.996], [1.668, 8.436, 7.364], [8.66, 5.501, 4.81], [9.468, 8.158, 3.662], [1.218, 8.64, 3.95], [0.204, 2.792, 4.284], [3.047, 0.754, 3.722], [7.435, 6.275, 1.853], [10.453, 7.874, 0.829], [3.953, 9.329, 2.217], [4.585, 9.867, 10.17], [8.703, 4.861, 7.824], [1.545, 10.095, 1.096], [1.892, 4.887, 0.4], [4.431, 8.627, 7.269], [5.412, 3.837, 1.431], [8.179, 3.271, 3.099], [5.955, 2.518, 4.892], [10.537, 10.51, 6.2], [0.411, 5.964, 9.149], [4.756, 2.431, 8.666], [8.881, 2.24, 6.42], [0.358, 4.846, 6.471], [3.434, 5.585, 8.495], [4.975, 6.765, 0.545], [10.689, 5.519, 2.854], [9.491, 7.809, 6.895]], "Zr": [[7.452, 1.59, 10.043], [5.944, 5.377, 6.534], [8.975, 0.368, 3.965], [7.199, 7.826, 9.621], [10.587, 2.609, 9.095], [7.106, 10.341, 7.473], [6.714, 8.649, 4.56], [9.895, 10.251, 9.244], [7.655, 9.699, 1.271]]}}, "structure_relaxed_by_dft": {"cubic_cell_side_angstrom": 10.813, "positions_angstrom": {"Ga": [[2.596, 3.948, 3.024], [5.792, 1.008, 2.664], [3.193, 1.611, 0.738], [2.517, 0.569, 8.407], [6.589, 4.593, 9.559], [2.776, 6.169, 5.657]], "O": [[8.245, 3.559, 9.267], [0.696, 0.833, 8.685], [9.368, 10.418, 1.995], [1.44, 1.181, 0.963], [5.735, 9.41, 6.139], [10.348, 1.336, 5.343], [6.794, 0.796, 0.977], [3.134, 8.987, 0.421], [0.139, 7.434, 2.695], [3.504, 5.847, 10.51], [3.717, 0.918, 9.885], [1.732, 7.658, 5.543], [5.981, 3.084, 10.541], [7.823, 10.305, 9.956], [6.275, 2.835, 2.813], [3.22, 1.929, 7.436], [8.081, 10.122, 5.623], [3.106, 5.505, 3.936], [6.848, 6.024, 10.71], [8.653, 8.112, 0.094], [2.254, 4.735, 6.719], [9.505, 1.429, 10.436], [10.123, 6.13, 7.594], [0.249, 9.442, 10.613], [4.869, 3.868, 5.652], [5.499, 5.664, 2.055], [10.735, 9.236, 7.538], [2.203, 2.555, 4.223], [6.248, 1.195, 8.34], [1.073, 4.282, 2.082], [2.964, 9.664, 7.971], [6.185, 6.585, 4.94], [7.777, 1.97, 4.815], [9.681, 2.13, 2.892], [10.149, 3.377, 7.29], [4.216, 6.67, 6.813], [3.494, 3.309, 1.472], [7.721, 4.409, 6.133], [6.997, 10.409, 3.222], [5.915, 8.544, 0.421], [5.709, 9.052, 8.697], [7.741, 8.022, 2.663], [10.537, 4.679, 4.667], [0.938, 3.97, 9.68], [8.628, 5.115, 2.804], [8.593, 7.399, 5.21], [10.397, 9.688, 4.413], [4.204, 0.466, 1.799], [8.842, 0.826, 7.908], [5.096, 4.367, 8.362], [4.939, 8.401, 3.477], [4.801, 1.041, 4.318], [8.347, 8.777, 8.122], [1.998, 6.919, 8.536], [0.697, 6.46, 0.115], [7.054, 6.159, 8.194], [2.185, 9.952, 3.002]], "Zn": [[4.761, 6.459, 3.596], [2.288, 7.53, 10.363], [10.392, 1.271, 1.348], [3.085, 3.074, 5.954], [1.635, 8.372, 7.366], [8.634, 5.485, 4.782], [9.454, 8.145, 3.636], [1.242, 8.614, 3.963], [0.192, 2.81, 4.232], [3.027, 0.746, 3.717], [7.401, 6.25, 1.849], [10.409, 7.836, 0.841], [3.945, 9.303, 2.205], [4.544, 9.824, 10.112], [8.674, 4.863, 7.788], [1.535, 10.056, 1.095], [1.902, 4.81, 0.41], [4.4, 8.584, 7.224], [5.388, 3.844, 1.43], [8.123, 3.259, 3.089], [5.924, 2.493, 4.906], [10.531, 10.536, 6.227], [0.397, 5.905, 9.131], [4.724, 2.415, 8.559], [8.832, 2.259, 6.388], [0.358, 4.848, 6.455], [3.413, 5.53, 8.472], [4.949, 6.767, 0.553], [10.649, 5.507, 2.817], [9.47, 7.81, 6.832]], "Zr": [[7.414, 1.606, 10.007], [5.92, 5.337, 6.498], [8.962, 0.354, 3.953], [7.171, 7.81, 9.561], [10.524, 2.595, 9.06], [7.074, 10.321, 7.436], [6.696, 8.622, 4.545], [9.836, 10.18, 9.225], [7.616, 9.671, 1.256]]}}, "run_times": ["r²SCAN response to a field in our DFT code, 4 runs (97 to 104 atoms): 25 to 31 s each on one H100."]}